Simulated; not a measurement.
{"formula": "Ag5Al4", "space_group": "P-1", "property": "orbital make-up of the electronic states", "method": {"name": "r²SCAN, with Löwdin's projections of the states", "program": "our DFT code", "known_error": "In our tests on 61 crystals, our DFT code and VASP agreed within 0.05 eV on a centre and 1 point on a share nine times in ten, but another choice of orbitals often changes a share by 10 to 60% of itself, and typically moves a centre by 0.1 eV, or by 0.3 for an early metal's d and 0.7 for a metal's p."}, "notes": ["Our DFT code projects the states on free atoms' orbitals, made orthogonal by Löwdin's method, and our own script averages over energy, so counts and shares are approximate.", "A shell's centre is the mean energy of the middle 80% of its filled states, over all its element's atoms, and its marks are the means around their 10% and 90% points. Its count includes its share of the bonds, so a formally empty shell has one too.", "Energies are from the Fermi level, and states are counted down to −12 eV, or −17 for Al 3p. A shell may have gaps between its marks, so its centre is a mean and needn't be a level. Weight in a distant band can pull a mark far out, and the centre too.", "Densities of states are of both spins, and are converged to about 5%, except beside narrow peaks and in dips. Those at the Fermi level are averaged over about 0.1 eV, so beside a steep edge they take in its tail.", "The rest of the states lies in shells that aren't named, such as most elements' outer s, or in no orbital, as between the atoms. Most metals' empty p shells aren't projected on, so their neighbours' counts and shares take in part of that weight."], "structure": {"cell": {"a": 5.041, "b": 5.027, "c": 6.948, "alpha": 96.58, "beta": 97.61, "gamma": 120.01}, "sites": [["Ag", "1a", 0, 0, 0], ["Ag", "2i", 0.1323, 0.4503, 0.3466], ["Ag", "2i", 0.3407, 0.6705, 0.9985], ["Al", "2i", 0.2167, 0.2205, 0.6716], ["Al", "2i", 0.4461, 0.1058, 0.3284]], "relaxed_in": "r²SCAN", "starting_structure": "a calculated one from the Alexandria database"}, "values": {"filled_shells": {"Ag 4d": {"electrons_per_atom": 9.8, "centre_eV": -5.76, "lower_mark_eV": -7.0, "upper_mark_eV": -4.3}, "Al 3p": {"electrons_per_atom": 2.4, "centre_eV": -4.23, "lower_mark_eV": -8.1, "upper_mark_eV": -0.9}}, "states_at_the_fermi_level_per_eV_per_atom": 0.19, "mean_states_per_eV_per_atom_in_ranges_from_the_fermi_level": {"−1.5 to 0 eV": 0.25, "−0.3 to 0 eV": 0.2, "0 to 0.3 eV": 0.21, "0 to 1.5 eV": 0.29}, "shares_at_the_fermi_level_percent": {"Al 3p": 52, "Ag 4d": 10, "the rest": 38}, "states_at_the_fermi_level_per_eV_per_atom_of_its_element": {"Ag 4d": 0.034, "Al 3p": 0.22}}, "ground_state": {"method": "r²SCAN", "program": "our DFT code", "energy_above_hull_meV_per_atom": 21, "magnetic_order": "none"}, "notes_on_the_results": {"notes": ["Within 1.5 eV of the Fermi level the density of states, per eV and atom and averaged over about 0.1 eV, is highest (0.41) at the upper end of that range. Within 1.5 eV of the Fermi level it is lowest (0.19) at the Fermi level."]}, "run_times": {"this_property": ["Our DFT code, r²SCAN single point with density of states (9 atoms, 384 k-points, 2,400-point k-mesh for the density of states): 46 s on 16 vCPUs (AMD EPYC)."]}}